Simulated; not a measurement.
{"formula": "BaMgSnSb2", "space_group": "Cmc2_1", "property": "electric field gradients and quadrupole couplings", "method": {"name": "r²SCAN+rVV10", "program": "dft", "known_error": "In our tests on 74 crystals, 83 quadrupole couplings of various elements lay typically 10% from the measured ones, and within 25% four times in five, though small ones can be far off."}, "notes": ["The gradients are for atoms at rest. Vzz is the tensor's principal value of largest size. A coupling is the size of eQVzz/h, for the isotope's tabulated quadrupole moment Q (Stone, IAEA, INDC(NDS)-0833, 2021). A site's number counts its element's sites in the structure's order.", "Spin–orbit coupling is left out, which can move the gradients at and beside Sn and Sb. In our tests it moved some heavy elements' by next to nothing, and Bi's in Bi₂Se₃ by over half."], "caution": "Some of these results are doubtful; see the notes after them.", "values": {"sites": {"Ba": {"Vzz_1e21_V_per_m2": 2.19, "asymmetry": 0.9, "isotope": "137Ba", "quadrupole_coupling_size_MHz": 12.5, "highest_NQR_line_MHz": 7.04}, "Mg": {"Vzz_1e21_V_per_m2": 0.57, "asymmetry": 0.29, "isotope": "25Mg", "quadrupole_coupling_size_MHz": 2.76, "highest_NQR_line_MHz": 0.813}, "Sn": {"Vzz_1e21_V_per_m2": -8.43, "asymmetry": 0.15}, "Sb1": {"Vzz_1e21_V_per_m2": 15.0, "asymmetry": 0.23, "Vzz_axis": "towards a neighbouring Sn", "isotope": "121Sb", "quadrupole_coupling_size_MHz": 197, "highest_NQR_line_MHz": 58.5}, "Sb2": {"Vzz_1e21_V_per_m2": 16.6, "asymmetry": 0.95, "Vzz_axis": "along a", "isotope": "121Sb", "quadrupole_coupling_size_MHz": 218, "highest_NQR_line_MHz": 58.3}}}, "structure": {"cell": {"a": 4.845, "b": 18.042, "c": 7.518}, "sites": [["Ba", "4a", 0, 0.186, 0], ["Mg", "4a", 0, 0.4005, 0.1082], ["Sn", "4a", 0, 0.0266, 0.3012], ["Sb", "4a", 0, 0.1722, 0.5026], ["Sb", "4a", 0, 0.4515, 0.4742]], "relaxed_in": "r²SCAN+rVV10", "starting_structure": "a calculated one from the Open Quantum Materials Database"}, "ground_state": {"method": "r²SCAN+rVV10", "program": "dft", "energy_above_hull_meV_per_atom": 78, "magnetic_order": "none"}, "notes_on_the_results": {"notes": ["By Löwdin's projections, Sb1's p orbital along the axis of Vzz holds 1.21 electrons, and the two across it 1.48 each on average; Sb2's p orbital along the axis of Vzz holds 1.11 electrons, and the two across it 1.40 each on average. These counts move charge from anions to cations, so they compare only between sites with like neighbours, and to about 0.03 electron. In our tests such counts followed large changes of a gradient, but not always those of about 10%.", "At Ba, Mg and Sn, a coarser mesh of k-points may change the gradient by up to a quarter, or by 0.04 × 10²¹ V/m² where it is small.", "Where the asymmetry is near 1, Vzz's sign and axis say little."]}, "run_times": {"this_property": ["r²SCAN+rVV10 single point with electric field gradients, 2 runs (10 atoms): 29 s (648 k-points) and 44 s (1,296 k-points) on 16 vCPUs (AMD EPYC).", "r²SCAN+rVV10 single point (10 atoms, 320 k-points): 23 s on 16 vCPUs (AMD EPYC).", "Together these used 26 vCPU-minutes."]}}